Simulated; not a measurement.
{"material": "amorphous Zr₅₆P₂₅Ir₁₄Si₅", "nominal_atomic_percent": {"Ir": 14.0, "P": 25.0, "Si": 5.0, "Zr": 56.0}, "how_its_cells_were_made": "The learned potential PET-MAD-S 1.6 cooled 6 melts of about 100 atoms (starting temperature 2600 to 2800 K) at 28 to 31 K/ps, with its pressure corrected to DFT's, to 45% of their starting temperature, and then to 300 K in a few ps. VASP, in r²SCAN at one k-point, without spin, then relaxed each glass's atoms and volume at 0 K. So fast a quench leaves more disorder than a real glass has, and the composition may really crystallise or unmix.", "cell": "Number 3 of 6. One cell's values scatter about the glass's.", "atoms_in_the_cell": {"Ir": 14, "P": 24, "Si": 5, "Zr": 55}, "structure": {"method": "A learned potential's quench, relaxed in r²SCAN by VASP.", "cubic_cell_side_angstrom": 12.317, "positions_angstrom": {"Ir": [[1.17, 1.63, 1.34], [4.59, 3.46, 12.03], [12.12, 7.73, 4.9], [11.75, 5.53, 12.13], [1.62, 1.91, 9.54], [0.5, 10.69, 8.01], [8.49, 8.07, 6.58], [3.09, 5.56, 7.27], [6.26, 5.14, 10.45], [6.58, 7.86, 11.02], [2.31, 8.86, 9.48], [5.96, 8.55, 7.37], [10.21, 7.53, 8.79], [9.8, 10.88, 11.3]], "P": [[10.4, 5.72, 10.22], [9.58, 1.57, 5.06], [0.82, 0.87, 11.5], [9.14, 8.35, 1.66], [4.93, 11.6, 11.21], [6.47, 2.83, 10.66], [2.03, 8.5, 4.89], [2.83, 0.23, 8.03], [2.0, 3.0, 4.37], [8.33, 4.34, 6.74], [7.21, 6.0, 0.17], [10.02, 2.28, 10.1], [8.39, 0.13, 0.36], [11.26, 5.81, 3.82], [9.75, 11.01, 4.28], [9.27, 3.14, 1.68], [9.4, 11.64, 8.2], [0.71, 5.01, 6.96], [12.32, 1.7, 7.69], [1.57, 12.22, 2.95], [1.55, 9.22, 12.26], [5.23, 10.36, 5.93], [4.88, 9.59, 1.91], [7.09, 8.54, 4.66]], "Si": [[1.47, 5.82, 1.32], [6.71, 0.91, 7.79], [5.36, 6.1, 6.9], [4.66, 5.99, 3.08], [3.45, 1.76, 0.74]], "Zr": [[0.23, 11.19, 0.76], [10.65, 1.42, 0.15], [6.6, 7.68, 2.15], [7.95, 0.59, 10.16], [2.88, 10.03, 7.06], [8.83, 4.07, 11.5], [2.74, 8.03, 2.16], [4.46, 4.14, 5.07], [10.85, 9.34, 6.93], [8.33, 9.45, 9.33], [4.48, 7.29, 9.15], [4.03, 1.36, 3.38], [6.03, 1.17, 0.47], [11.8, 9.25, 10.24], [6.95, 2.32, 5.25], [11.39, 0.88, 3.25], [9.26, 7.59, 11.6], [1.66, 5.7, 4.43], [9.39, 3.93, 4.21], [5.37, 10.76, 8.75], [9.27, 5.8, 1.88], [6.35, 10.89, 3.58], [11.07, 12.18, 6.29], [7.13, 5.84, 4.92], [3.52, 4.42, 9.72], [6.94, 10.27, 0.03], [3.35, 10.63, 4.03], [10.5, 6.03, 6.48], [11.83, 7.71, 1.57], [11.94, 3.1, 5.55], [9.61, 8.22, 4.11], [1.55, 0.45, 5.59], [2.3, 11.35, 10.33], [3.1, 3.97, 2.17], [4.66, 0.53, 6.21], [6.06, 3.63, 7.96], [2.49, 2.91, 7.14], [1.1, 7.54, 7.44], [11.98, 3.92, 2.1], [4.45, 6.05, 0.17], [9.86, 10.73, 1.68], [4.53, 7.85, 5.07], [7.82, 11.03, 6.31], [9.36, 2.07, 7.6], [11.43, 0.08, 9.68], [11.92, 3.95, 9.14], [4.46, 1.42, 9.72], [6.58, 4.09, 2.3], [1.51, 3.57, 11.77], [1.72, 6.84, 11.08], [3.38, 11.45, 1.05], [4.23, 9.02, 11.66], [7.7, 6.35, 8.52], [8.21, 0.95, 2.8], [0.13, 10.25, 4.05]]}}, "density": {"method": "The volume that VASP's r²SCAN gave after the learned potential's quench.", "known_error": "Against 31 measured amorphous metals it was 3% high on average, and its root-mean-square error in a change was 9%.", "g_per_cm3": 7.64}, "resistivity": {"method": "Calculated by the Kubo–Greenwood formula, in r²SCAN without spin, by our plane-wave PAW DFT code, at 500 eV on a shifted 3×3×3 mesh. The formula's delta function is broadened to a half-width of 0.1 eV at 1/e of its height. The conductivity is averaged over the axes. The structure is VASP's relaxed one, with no thermal motion, so the temperature enters only by the Fermi function. Spin–orbit coupling, localisation beyond the cell, and a real sample's impurities, voids and surfaces are left out.", "known_error": "It narrowly missed our bar on 93 measured amorphous metals with under 40% of Mn, Fe and Co. It was about 10% low on average, and the root-mean-square error of the logarithm was 26% (32% among films), against 53% for one constant. By a split made afterwards, the 71 that are based on transition metals give 21% against 28%, with 83% of clearly different pairs in the right order, where our bar is 85%. All ten that measure over 300 µΩ cm came out at 0.4 to 0.7 of that. Only one of the 93 held nitrogen, and none was a boride or phosphide of an early transition metal.", "cautions": ["Some of these results are doubtful; see the notes after them."], "at_300_k_microohm_cm": 234.0, "at_other_broadenings_microohm_cm": {"0.05 eV": 230.0, "0.2 eV": 223.0, "0.4 eV": 211.0}, "notes_on_the_results": {"cautions": ["In this cell, the program found no broadening at which the conductivity is level at 300 K.", "The ten checked alloys that were calculated at over 200 µΩ cm came out at 0.5 to 1.4 of their measured values, and mostly too low."]}}, "density_of_states": {"method": "Our sums over the same levels, in r²SCAN without spin, by our plane-wave PAW DFT code, each broadened by exp(−x²/s²) with s = 0.15 eV, and counting both spins.", "known_error": "It wasn't checked against measurements. A measured Sommerfeld coefficient is larger than the bare one, by the electrons' coupling to vibrations and spins.", "at_the_fermi_level_per_ev_and_atom": 0.61}, "run_times": ["r²SCAN ground state and Kubo–Greenwood sums in our DFT code (98 atoms): 245 s on 16 vCPUs (AMD EPYC)."]}